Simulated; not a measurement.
{"formula": "Li2MgZrTe4", "space_group": "P2/m", "property": "relaxed structure and formation energy", "method": {"name": "r²SCAN+rVV10", "program": "dft"}, "notes": ["A learned potential took the relaxation's first steps, and DFT finished it. No distortion of lower symmetry was looked for, except any that an order of spins or orbitals brings, so the crystal may be unstable against one.", "The hull is built from a list of measured and predicted phases of these elements, in the same method. Most of those were relaxed by a learned potential and then loosely by DFT, which in a few left the potential's cell as it was.", "In our tests the cohesive energies of 22 transition metals missed by 0.4 eV per atom on average, and a compound carries its elements' errors in proportion.", "A label such as Li1 counts that element's sites, in the structure's order.", "The formation energy is relative to bcc Li, hcp Mg, ω-Zr (lower in r²SCAN+rVV10 than its usual form) and trigonal Te.", "Our list of phases has no other structure of this formula, so none was compared.", "With spin–orbit coupling a gap in r²SCAN+rVV10 is usually too narrow, so it needn't be nearer the real one than the gap without."], "caution": "Some of these results are doubtful; see the notes after them.", "values": {"formation_energy_eV_per_atom": -1.06, "energy_above_hull_meV_per_atom": 35, "cohesive_energy_eV_per_atom": 3.69, "band_gap_eV": 0.21, "gap_is_direct": true, "least_direct_gap_eV": 0.21, "density_g_per_cm3": 5.15, "volume_Å3_per_atom": 25.81, "magnetic_order": "none", "formation_energy_with_spin_orbit_eV_per_atom": -1.053, "band_gap_with_spin_orbit_eV": 0.0, "states_at_fermi_level_with_spin_orbit_per_eV_per_atom": 0.014, "dimensions_of_bonding": 3, "is_polar": false, "nearest_neighbours_Å": {"Zr–Te": 2.91, "Mg–Te": 2.93, "Li–Te": 2.94}, "neighbours": {"Li1": "6 Te (4 at 2.99 and 2 at 3.00 Å) [LiTe₆ octahedron]", "Li2": "6 Te (2 at 2.94 and 4 at 2.98 Å) [LiTe₆ octahedron]", "Mg": "6 Te (4 at 2.93 and 2 at 2.98 Å) [MgTe₆ octahedron]", "Zr": "6 Te (2 at 2.91 and 4 at 2.93 Å) [ZrTe₆ octahedron]", "Te1": "1 Zr at 2.91 Å, 2 Mg at 2.93 Å and 3 Li (2 at 2.98 and 1 at 3.00 Å)", "Te2": "2 Zr at 2.93 Å, 3 Li (1 at 2.94 and 2 at 2.99 Å) and 1 Mg at 2.98 Å"}, "lowest_mixture_of_other_formulas": [{"formula": "Li2Te", "space_group": "Fm-3m", "share_of_atoms": 0.375, "formation_energy_eV_per_atom": -1.178, "structure_is_from": "the Materials Project"}, {"formula": "ZrTe2", "space_group": "P-3m1", "share_of_atoms": 0.375, "formation_energy_eV_per_atom": -1.057, "structure_is_from": "the Materials Project"}, {"formula": "MgTe", "space_group": "P6_3mc", "share_of_atoms": 0.25, "formation_energy_eV_per_atom": -1.029, "structure_is_from": "the Materials Project"}], "energy_above_that_mixture_meV_per_atom": 35}, "structure": {"cell": {"a": 7.217, "b": 4.143, "c": 7.303, "beta": 109.01}, "sites": [["Li", "1a", 0, 0, 0], ["Li", "1e", 0.5, 0.5, 0], ["Mg", "1f", 0, 0.5, 0.5], ["Zr", "1g", 0.5, 0, 0.5], ["Te", "2m", 0.2494, 0, 0.7414], ["Te", "2n", 0.2568, 0.5, 0.2532]], "relaxed_in": "r²SCAN+rVV10", "before_relaxation": {"source": "a calculated one from the Alexandria database", "space_group": "P2/m", "cell": {"a": 7.265, "b": 4.154, "c": 7.361, "beta": 108.98}, "sites": [["Li", "1a", 0, 0, 0], ["Li", "1e", 0.5, 0.5, 0], ["Mg", "1f", 0, 0.5, 0.5], ["Zr", "1g", 0.5, 0, 0.5], ["Te", "2m", 0.2495, 0, 0.7419], ["Te", "2n", 0.2571, 0.5, 0.2526]]}}, "notes_on_the_results": {"notes": ["The values with spin–orbit coupling rest on a further run, with no atom moved. All the others leave it out. The states at the Fermi level that it has with the coupling are averaged over about 0.1 eV, and the mesh of k-points doesn't resolve so few.", "With a gap as narrow as this crystal's, r²SCAN+rVV10 can put the wrong valley lowest, as it does in Ge.", "Through its 6 Te, Li1 shares edges with 6 Li, 4 Mg and 2 Zr, and corners with 6 Zr. Through its 6 Te, Li2 shares edges with 6 Li, 2 Mg and 4 Zr, and corners with 6 Mg. Through its 6 Te, Mg shares edges with 6 Li, 2 Mg and 4 Zr, and corners with 6 Li. Through its 6 Te, Zr shares edges with 6 Li, 4 Mg and 2 Zr, and corners with 6 Li.", "No moments survive from a start with parallel spins.", "The band gap is direct, at Γ.", "With spin–orbit coupling any gap is at most 0.01 eV.", "In r²SCAN+rVV10, a gap as narrow as this crystal's is often half the real one, or less."], "on_the_method": {"known_error": "On compounds with a large volume per atom in our tests, it missed measured formation enthalpies by 0.06 eV per atom and volumes by 1.7% on average. Its competing phases and elements may have used any of our builds. Put on one zero, their energies agreed within 0.13 meV per atom in nine of ten, but about one magnetic run in fifty ended in another state."}}, "run_times": {"relaxation_and_ground_state": ["The learned potential PET-MAD, first guess at the structure, which DFT may not use (8 atoms): 11 s on 4 vCPUs (AMD EPYC).", "r²SCAN+rVV10 single point, 5 runs (8 atoms): from 3 s (54 k-points, light settings) to 8 s (200 k-points) on 4 vCPUs (AMD EPYC), summing to 30 s.", "r²SCAN+rVV10 single point (8 atoms, 256 k-points): 4 s on 16 vCPUs (AMD EPYC).", "r²SCAN+rVV10 relaxation (8 atoms, 96 k-points, 5 steps): 5 s on 16 vCPUs (AMD EPYC).", "r²SCAN+rVV10 single point with band energies (8 atoms, 120 k-points, bands at 192 k-points): 7 s on 16 vCPUs (Intel Xeon).", "r²SCAN+rVV10 single point with band energies, 3 runs (8 atoms, 120 k-points): from 6 s (bands at 1 k-point) to 9 s (bands at 6 k-points) on 4 vCPUs (AMD EPYC), summing to 22 s.", "r²SCAN+rVV10+SOC single point with band energies, 2 runs (8 atoms, 54 k-points): 5 s (bands at 13 k-points) and 14 s (with a search for the band edges over many further k-points) on 16 vCPUs.", "r²SCAN+rVV10+SOC single point with density of states (8 atoms, 96 k-points, 768-point k-mesh for the density of states): 63 s on 16 vCPUs (AMD EPYC).", "Together these used 30 vCPU-minutes."]}}